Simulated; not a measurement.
{"formula": "K3LaP2S8", "space_group": "P2_1/c", "property": "refractive index and optical absorption", "method": {"name": "r²SCAN+rVV10 by independent particles, moved to HSE06's gap, without excitons, local fields, phonons or spin–orbit coupling", "program": "dft", "known_error": "In our tests on 54 crystals with direct gaps over 1.2 eV, it missed the refractive index measured below the gap by 3% on average, while Abbe numbers were about a quarter too high, and absorption near the edge was often only half the measured."}, "notes": ["r²SCAN+rVV10 misplaces the f levels of La, so the transitions from or to them are unreliable.", "The onsets share the error of HSE06's gap. In our tests on 150 semiconductors to which it gave 1 to 4 eV, HSE06 missed the measured gap by 0.3 eV on average, and was up to about 1 eV too narrow in ionic ones.", "Coordinates of k are in the reciprocal axes of the conventional cell.", "The remaining notes are on the crystal's structure and ground state.", "The gap in r²SCAN+rVV10 is typically 20 to 30% too narrow, by our tests."], "values": {"refractive_index_at_long_wavelengths": 2.08, "electronic_permittivity": 4.34, "refractive_index_at_589_nm": 2.16, "refractive_index_at_589_nm_by_polarisation": {"along b": 2.14, "at 27° from c": 2.16, "at 26° from a": 2.17}, "birefringence_at_long_wavelengths": 0.021, "birefringence_at_589_nm": 0.031, "abbe_number": 20, "onset_of_direct_absorption_at_1_per_μm_eV": 3.8, "onset_above_band_gap_eV": 0.34, "onset_of_direct_absorption_at_10_per_μm_eV": 4.36, "direct_absorption_at_589_nm_per_μm": 0, "efficiency_of_an_ideal_solar_cell_0.5_μm_thick_by_direct_absorption_percent": 0.5}, "structure": {"cell": {"a": 9.12, "b": 16.948, "c": 9.411, "beta": 90.95}, "sites": [["K", "4e", 0.1183, 0.211, 0.3716], ["K", "4e", 0.2288, 0.0262, 0.9833], ["K", "4e", 0.3819, 0.7033, 0.6252], ["La", "4e", 0.2739, 0.5143, 0.0309], ["P", "4e", 0.0225, 0.6008, 0.7739], ["P", "4e", 0.4893, 0.105, 0.2502], ["S", "4e", 0.0376, 0.0197, 0.313], ["S", "4e", 0.0645, 0.6282, 0.5712], ["S", "4e", 0.1615, 0.6601, 0.9089], ["S", "4e", 0.189, 0.1309, 0.6808], ["S", "4e", 0.2931, 0.6223, 0.283], ["S", "4e", 0.3655, 0.1749, 0.126], ["S", "4e", 0.4523, 0.5153, 0.7431], ["S", "4e", 0.4578, 0.1288, 0.4625]], "relaxed_in": "r²SCAN+rVV10", "starting_structure": "a measured one from the Crystallography Open Database"}, "ground_state": {"method": "r²SCAN+rVV10", "program": "dft", "energy_above_hull_meV_per_atom": 0, "magnetic_order": "none"}, "notes_on_the_results": {"notes": ["Every transition is moved up by 0.75 eV, which makes the least direct gap 3.46 eV, as in HSE06. That is also its band gap.", "The transition across r²SCAN+rVV10's least direct gap, at the zone-boundary point k = (0.5, 0, −0.5), is weak: its Kane energy 2|p|²/m is 0.03 eV, as a mean over polarisations. Several states lie at each end, and the Kane energy is summed over those at one end. The first transition at that point whose mean Kane energy is 1 eV or more lies 1.27 eV higher.", "Direct absorption that is under 1 per μm, but can still matter in a thick piece, begins at the least direct gap of 3.46 eV.", "Some polarisation reaches 1 per μm at 3.74 eV, and at 3.89 eV all of them do, a spread of 0.16 eV. The first polarisation lies at 34° from a and the last along b, 90° apart.", "Up to 10 eV, the mean ε₂, smoothed by 0.1 eV, has a peak of 6.2 at 8.9 eV."]}, "run_times": {"this_property": ["HSE06 single point with band energies (56 atoms, 4 k-points, bands at 7 k-points): 75 s on 32 vCPUs (Intel Xeon).", "r²SCAN+rVV10 single point with independent-particle optics (56 atoms, 12 k-points, 501 bands, k·p interpolation between the k-points): 2.8 min on 16 vCPUs (Intel Xeon).", "r²SCAN+rVV10 single point with independent-particle optics (56 atoms, 12 k-points, 1 k-point for the optics, 161 empty bands): 1.9 min on 16 vCPUs (Intel Xeon).", "Together these used 1.9 vCPU-hours."]}}